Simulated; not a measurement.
{"formula": "TaMn2Al5", "space_group": "I4/mmm", "property": "plasma frequency and Fermi velocity", "method": {"name": "r²SCAN", "program": "The DFT code and BoltzTraP2 26.3.1", "known_error": "In our tests on 28 metals, its plasma frequencies missed the measured ones by 13% in the median and were mostly too high, most of all in the magnets Fe and FeSn, at 1.7 and 2.6 times the measured."}, "notes": ["BoltzTraP2 interpolated the bands from 387 irreducible k-points. The sums over the Fermi surface are at 300 K, without spin–orbit coupling. The plasma frequency is Drude's, unscreened. All electrons are taken to have one mean free path λ, which isn't calculated. Correlations that make electrons heavier are left out.", "These are the figures of the magnetic order that is given, and can change much with that order.", "The remaining notes are on the crystal's structure and ground state.", "r²SCAN can give a metal moments that are too large, or that the real one lacks, and can choose the wrong order."], "structure": {"cell": {"a": 3.889, "c": 15.355}, "sites": [["Ta", "2a", 0, 0, 0], ["Mn", "4e", 0, 0, 0.2457], ["Al", "2b", 0, 0, 0.5], ["Al", "8g", 0, 0.5, 0.136]], "relaxed_in": "r²SCAN", "starting_structure": "a calculated one from the Alexandria database"}, "values": {"plasma_frequency_eV": 3.59, "rms_fermi_velocity_1e5_m_per_s": 3.73, "resistivity_times_mean_free_path_1e-16_ohm_m2": 15.5, "lowest_plasma_frequency_eV": 3.32, "highest_plasma_frequency_eV": 3.71, "resistivity_times_mean_free_path_along_best_axis_1e-16_ohm_m2": 14.3, "resistivity_times_mean_free_path_along_worst_axis_1e-16_ohm_m2": 18.6, "spin_polarisation_of_current_percent": -2}, "ground_state": {"method": "r²SCAN", "program": "dft", "energy_above_hull_meV_per_atom": 38, "magnetic_order": "ferromagnetic"}, "notes_on_the_results": {"notes": ["The plasma frequency is 3.71 eV in the ab plane and 3.32 along c, with a root mean square of 3.59.", "The resistivity times λ is 14.3 × 10⁻¹⁶ Ω m² in the ab plane and 18.6 along c, with a harmonic mean of 15.5.", "The mean plasma frequency is 2.51 eV for the majority spin and 2.56 eV for the minority spin, which add in squares. In these sums the two spins have 0.21 and 0.31 states per eV and atom, with root-mean-square velocities of 4.11 and 3.45 × 10⁵ m/s. With one relaxation time, the current's spin polarisation is 2%, in favour of the minority spin."]}, "run_times": {"this_property": ["r²SCAN single point with band energies, 5 runs (8 atoms, 784 k-points, spin-polarised): from 9 s (bands at 65 k-points) to 14 s (bands at 320 k-points) on 16 vCPUs (AMD EPYC), summing to 63 s.", "BoltzTraP2, band interpolation and Boltzmann transport, 3 runs (8 atoms, 10 bands): from 7 s (65 irreducible k-points) to 10 s (387 irreducible k-points) on 4 vCPUs (AMD EPYC), summing to 25 s.", "Together these used 18 vCPU-minutes."]}}